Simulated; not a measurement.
{"series": "The ions of IrMeClₙ, in the gas", "what_changes": "the number of Cl ligands, n", "about": "These values are gathered from the members' own records, and the series may have further members that aren't given here. A pair of members is compared in the methods that have both. The methods disagree on it if two put it in opposite orders, each by more than any stated margin, and it's otherwise too close to tell if one is within that margin. Signs are counted likewise. A percentage is null where the mean size is within the margin. Agreement between methods doesn't show that they're right.", "quantities": [{"quantity": "the vertical ionisation energy, in eV", "methods_and_checks": ["Single points in PySCF, in a triple-zeta basis with diffuse functions (quadruple zeta for CCSD(T)), on ωB97X-D3(BJ) structures, with a shared spin–orbit shift and, unless the value is vertical, zero-point energy. A member may never have been made. The check that follows covers only the members that are marked as within it. On 24 measured vertical ionisation energies of transition metals' compounds (d⁰ and d¹⁰ halides and oxides, metallocenes and two carbonyls), ωB97M-V is off by a mean of 0.22 eV (2.3%), which passes the limit of 5% that was set beforehand, as do its trends."], "members": [{"member": "IrMe", "ωB97M-V": 8.32, "PBE0-D3(BJ)": 8.23, "r²SCAN-D4": 8.32, "B2GP-PLYP-D3(BJ)": 8.37, "CCSD(T)": 8.35}, {"member": "IrMeCl", "note": "The lowest state of IrMeCl⁺ at the neutral's structure differs from the neutral's by more than one electron's orbital, so a spectrum's first strong band may be another's. The quartet of IrMeCl lies too close to its doublet to be sure of its spin.", "ωB97M-V": 8.77, "PBE0-D3(BJ)": 8.66, "r²SCAN-D4": 8.59, "B2GP-PLYP-D3(BJ)": 8.81, "CCSD(T)": 8.79}, {"member": "IrMeCl2", "ωB97M-V": 9.45, "PBE0-D3(BJ)": 9.23, "r²SCAN-D4": 9.13, "B2GP-PLYP-D3(BJ)": 9.32, "CCSD(T)": 9.43}, {"member": "IrMeCl3", "ωB97M-V": 9.42, "PBE0-D3(BJ)": 9.16, "r²SCAN-D4": 8.9, "B2GP-PLYP-D3(BJ)": 9.15, "CCSD(T)": 9.3}], "agreement": {"margin": 0.05, "all methods": {"on_each_member's_sign": {"agree": 4, "disagree": 0}, "on_each_pair's_order": {"agree": 5, "disagree": 0, "too_close_to_tell": 1}}, "PBE0-D3(BJ) against ωB97M-V": {"on_each_member's_sign": {"agree": 4, "disagree": 0}, "on_each_pair's_order": {"agree": 5, "disagree": 0, "too_close_to_tell": 1}, "mean_difference": -0.17, "mean_absolute_difference_as_percent_of_the_mean_size": 1.9, "mean_absolute_difference_in_changes_between_members_as_percent_of_their_mean_size": 15.3}, "r²SCAN-D4 against ωB97M-V": {"on_each_member's_sign": {"agree": 4, "disagree": 0}, "on_each_pair's_order": {"agree": 5, "disagree": 0, "too_close_to_tell": 1}, "mean_difference": -0.255, "mean_absolute_difference_as_percent_of_the_mean_size": 2.8, "mean_absolute_difference_in_changes_between_members_as_percent_of_their_mean_size": 42.1}, "B2GP-PLYP-D3(BJ) against ωB97M-V": {"on_each_member's_sign": {"agree": 4, "disagree": 0}, "on_each_pair's_order": {"agree": 5, "disagree": 0, "too_close_to_tell": 1}, "mean_difference": -0.0775, "mean_absolute_difference_as_percent_of_the_mean_size": 1.4, "mean_absolute_difference_in_changes_between_members_as_percent_of_their_mean_size": 28.0}, "CCSD(T) against ωB97M-V": {"on_each_member's_sign": {"agree": 4, "disagree": 0}, "on_each_pair's_order": {"agree": 5, "disagree": 0, "too_close_to_tell": 1}, "mean_difference": -0.0225, "mean_absolute_difference_as_percent_of_the_mean_size": 0.5, "mean_absolute_difference_in_changes_between_members_as_percent_of_their_mean_size": 12.1}}}, {"quantity": "the adiabatic ionisation energy, in eV", "methods_and_checks": ["Single points in PySCF, in a triple-zeta basis with diffuse functions (quadruple zeta for CCSD(T)), on ωB97X-D3(BJ) structures, with a shared spin–orbit shift and, unless the value is vertical, zero-point energy. A member may never have been made. Each ion has the lowest form that any start reached. Other isomers weren't searched for, and may lie lower. The check that follows covers only the members that are marked as within it. On 23 measured adiabatic ionisation energies of transition metals' compounds (small oxides, carbonyls, Cp compounds and three monofluorides), ωB97M-V is off by a mean of 0.22 eV (2.9%), which passes the limit of 5% that was set beforehand, as do its trends."], "members": [{"member": "IrMe", "ωB97M-V": 8.3, "PBE0-D3(BJ)": 8.21, "r²SCAN-D4": 8.3, "B2GP-PLYP-D3(BJ)": 8.34, "CCSD(T)": 8.33}, {"member": "IrMeCl", "note": "The quartet of IrMeCl lies too close to its doublet to be sure of its spin.", "ωB97M-V": 8.63, "PBE0-D3(BJ)": 8.53, "r²SCAN-D4": 8.42, "B2GP-PLYP-D3(BJ)": 8.63, "CCSD(T)": 8.65}, {"member": "IrMeCl2", "note": "The methods disagree on the spin of IrMeCl2⁺: the doublet is lower in B2GP-PLYP-D3(BJ), by up to 0.07 eV. The relaxed IrMeCl2⁺ is taken as the quartet in every method.", "ωB97M-V": 9.38, "PBE0-D3(BJ)": 9.18, "r²SCAN-D4": 9.06, "B2GP-PLYP-D3(BJ)": 9.27, "CCSD(T)": 9.37}, {"member": "IrMeCl3", "ωB97M-V": 8.97, "PBE0-D3(BJ)": 8.78, "r²SCAN-D4": 8.61, "B2GP-PLYP-D3(BJ)": 8.67, "CCSD(T)": 8.83}], "agreement": {"margin": 0.05, "all methods": {"on_each_member's_sign": {"agree": 4, "disagree": 0}, "on_each_pair's_order": {"agree": 5, "disagree": 0, "too_close_to_tell": 1}}, "PBE0-D3(BJ) against ωB97M-V": {"on_each_member's_sign": {"agree": 4, "disagree": 0}, "on_each_pair's_order": {"agree": 6, "disagree": 0}, "mean_difference": -0.145, "mean_absolute_difference_as_percent_of_the_mean_size": 1.6, "mean_absolute_difference_in_changes_between_members_as_percent_of_their_mean_size": 11.7}, "r²SCAN-D4 against ωB97M-V": {"on_each_member's_sign": {"agree": 4, "disagree": 0}, "on_each_pair's_order": {"agree": 6, "disagree": 0}, "mean_difference": -0.223, "mean_absolute_difference_as_percent_of_the_mean_size": 2.5, "mean_absolute_difference_in_changes_between_members_as_percent_of_their_mean_size": 33.2}, "B2GP-PLYP-D3(BJ) against ωB97M-V": {"on_each_member's_sign": {"agree": 4, "disagree": 0}, "on_each_pair's_order": {"agree": 5, "disagree": 0, "too_close_to_tell": 1}, "mean_difference": -0.0925, "mean_absolute_difference_as_percent_of_the_mean_size": 1.3, "mean_absolute_difference_in_changes_between_members_as_percent_of_their_mean_size": 31.6}, "CCSD(T) against ωB97M-V": {"on_each_member's_sign": {"agree": 4, "disagree": 0}, "on_each_pair's_order": {"agree": 6, "disagree": 0}, "mean_difference": -0.025, "mean_absolute_difference_as_percent_of_the_mean_size": 0.6, "mean_absolute_difference_in_changes_between_members_as_percent_of_their_mean_size": 15.1}}}, {"quantity": "the adiabatic electron affinity, in eV", "methods_and_checks": ["Single points in PySCF, in a triple-zeta basis with diffuse functions (quadruple zeta for CCSD(T)), on ωB97X-D3(BJ) structures, with a shared spin–orbit shift and, unless the value is vertical, zero-point energy. A member may never have been made. Each ion has the lowest form that any start reached. Other isomers weren't searched for, and may lie lower. The check that follows covers only the members that are marked as within it. On 36 measured adiabatic electron affinities of transition metals' compounds (mostly oxides and carbonyls, with only two halides), ωB97M-V is off by a mean of 0.20 eV (9.8%), which passes the limit of 12% that was set beforehand, as do its trends."], "members": [{"member": "IrMe", "note": "In the reference determinant of B2GP-PLYP-D3(BJ), IrMe⁻ is a mixture of spins (⟨S²⟩ is 0.98, against 0.75 for a pure doublet), which makes B2GP-PLYP-D3(BJ) less sure.", "ωB97M-V": 0.97, "PBE0-D3(BJ)": 1.08, "r²SCAN-D4": 1.1, "B2GP-PLYP-D3(BJ)": 1.03, "CCSD(T)": 1.21}, {"member": "IrMeCl", "note": "IrMeCl⁻ has 1 stretched or broken C–H bond (2.26 Å) and 1 new Ir–H contact at a bonding distance (1.54 Å). So this value isn't comparable with an intact ion's. The methods disagree on the spin of IrMeCl⁻: the triplet is lower in ωB97M-V, by up to 0.09 eV. The relaxed IrMeCl⁻ is taken as the singlet in every method. ωB97M-V is 0.49 eV from CCSD(T) for this value, so the main value is unsure. Its own record has more doubts.", "ωB97M-V": 2.24, "PBE0-D3(BJ)": 2.29, "r²SCAN-D4": 2.49, "B2GP-PLYP-D3(BJ)": 2.7, "CCSD(T)": 2.72}, {"member": "IrMeCl2", "ωB97M-V": 2.83, "PBE0-D3(BJ)": 2.64, "r²SCAN-D4": 2.52, "B2GP-PLYP-D3(BJ)": 2.78, "CCSD(T)": 2.8}, {"member": "IrMeCl3", "note": "The methods disagree on the spin of IrMeCl3⁻: the triplet is lower in r²SCAN-D4, by up to 0.10 eV. The relaxed IrMeCl3⁻ is taken as the singlet in every method.", "ωB97M-V": 3.48, "PBE0-D3(BJ)": 3.21, "r²SCAN-D4": 3.04, "B2GP-PLYP-D3(BJ)": 3.32, "CCSD(T)": 3.44}], "agreement": {"margin": 0.05, "all methods": {"on_each_member's_sign": {"agree": 4, "disagree": 0}, "on_each_pair's_order": {"agree": 5, "disagree": 0, "too_close_to_tell": 1}}, "PBE0-D3(BJ) against ωB97M-V": {"on_each_member's_sign": {"agree": 4, "disagree": 0}, "on_each_pair's_order": {"agree": 6, "disagree": 0}, "mean_difference": -0.075, "mean_absolute_difference_as_percent_of_the_mean_size": 6.5, "mean_absolute_difference_in_changes_between_members_as_percent_of_their_mean_size": 17.0}, "r²SCAN-D4 against ωB97M-V": {"on_each_member's_sign": {"agree": 4, "disagree": 0}, "on_each_pair's_order": {"agree": 5, "disagree": 0, "too_close_to_tell": 1}, "mean_difference": -0.0925, "mean_absolute_difference_as_percent_of_the_mean_size": 11.9, "mean_absolute_difference_in_changes_between_members_as_percent_of_their_mean_size": 30.9}, "B2GP-PLYP-D3(BJ) against ωB97M-V": {"on_each_member's_sign": {"agree": 4, "disagree": 0}, "on_each_pair's_order": {"agree": 6, "disagree": 0}, "mean_difference": 0.0775, "mean_absolute_difference_as_percent_of_the_mean_size": 7.7, "mean_absolute_difference_in_changes_between_members_as_percent_of_their_mean_size": 24.3}, "CCSD(T) against ωB97M-V": {"on_each_member's_sign": {"agree": 4, "disagree": 0}, "on_each_pair's_order": {"agree": 6, "disagree": 0}, "mean_difference": 0.162, "mean_absolute_difference_as_percent_of_the_mean_size": 8.3, "mean_absolute_difference_in_changes_between_members_as_percent_of_their_mean_size": 22.5}}}, {"quantity": "the peak of the total cross section for ionisation by electrons, in Å²", "methods_and_checks": ["The binary-encounter-Bethe (BEB) model, on PySCF's Hartree–Fock orbitals with its threshold moved to DFT's ionisation energy, or on G₀W₀'s levels from ωB97X-D3(BJ). Both have core potentials beyond Ne. On 1 measured peak cross section of a transition metal's compound, BEB on Hartree–Fock's levels is off by 0.30 Å² (2.0%), but that is too few to judge."], "members": [{"member": "IrMe", "BEB on Hartree–Fock's levels": 9.48, "BEB on G₀W₀'s levels": 11.2}, {"member": "IrMeCl", "note": "The quartet of IrMeCl lies too close to its doublet to be sure of its spin.", "BEB on Hartree–Fock's levels": 12.0, "BEB on G₀W₀'s levels": 14.1}, {"member": "IrMeCl2", "BEB on Hartree–Fock's levels": 13.9, "BEB on G₀W₀'s levels": 16.6}, {"member": "IrMeCl3", "BEB on Hartree–Fock's levels": 16.4, "BEB on G₀W₀'s levels": 19.8}], "agreement": {"BEB on G₀W₀'s levels against BEB on Hartree–Fock's levels": {"on_each_member's_sign": {"agree": 4, "disagree": 0}, "on_each_pair's_order": {"agree": 6, "disagree": 0}, "mean_difference": 2.48, "mean_absolute_difference_as_percent_of_the_mean_size": 19.2, "mean_absolute_difference_in_changes_between_members_as_percent_of_their_mean_size": 24.9}}}, {"quantity": "the mean static electronic polarisability, in Å³", "methods_and_checks": ["ωB97M-V without its VV10 term, in PySCF, with all electrons in x2c-TZVPPall and diffuse functions. The polarisability is the electronic part alone, from the dipole in small static fields. The check that follows covers only the members that are marked as within it. On 16 measured polarisabilities (of hydrides, halides, three metallocenes and OsO4), ωB97M-V is off by a mean of 0.31 Å³ (3.6%), which passes the limit of 6% that was set beforehand, as do its trends."], "members": [{"member": "IrMe", "ωB97M-V": 8.91}, {"member": "IrMeCl", "note": "The quartet of IrMeCl lies too close to its doublet to be sure of its spin.", "ωB97M-V": 10.5}, {"member": "IrMeCl2", "ωB97M-V": 12.4}, {"member": "IrMeCl3", "ωB97M-V": 15.2}]}]}